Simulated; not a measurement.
{"formula": "HfPt3Zn2", "space_group": "P-3m1", "property": "plasma frequency and Fermi velocity", "method": {"name": "r²SCAN", "program": "The DFT code and BoltzTraP2 26.3.1", "known_error": "In our tests on 28 metals, its plasma frequencies missed the measured ones by 13% in the median and were mostly too high, most of all in the magnets Fe and FeSn, at 1.7 and 2.6 times the measured."}, "notes": ["BoltzTraP2 interpolated the bands from 2234 irreducible k-points. The sums over the Fermi surface are at 300 K, without spin–orbit coupling. The plasma frequency is Drude's, unscreened. All electrons are taken to have one mean free path λ, which isn't calculated. Correlations that make electrons heavier are left out."], "structure": {"cell": {"a": 4.432, "c": 11.013}, "sites": [["Hf", "2d", "1/3", "2/3", 0.1737], ["Pt", "2c", 0, 0, 0.2689], ["Pt", "2d", "1/3", "2/3", 0.4221], ["Pt", "2d", "1/3", "2/3", 0.9216], ["Zn", "1a", 0, 0, 0], ["Zn", "1b", 0, 0, 0.5], ["Zn", "2d", "1/3", "2/3", 0.6647]], "relaxed_in": "r²SCAN", "starting_structure": "a calculated one from the Alexandria database"}, "values": {"plasma_frequency_eV": 4.84, "rms_fermi_velocity_1e5_m_per_s": 5.87, "resistivity_times_mean_free_path_1e-16_ohm_m2": 13.3, "lowest_plasma_frequency_eV": 3.6, "highest_plasma_frequency_eV": 5.35, "resistivity_times_mean_free_path_along_best_axis_1e-16_ohm_m2": 11.3, "resistivity_times_mean_free_path_along_worst_axis_1e-16_ohm_m2": 21.1}, "ground_state": {"method": "r²SCAN", "program": "dft", "energy_above_hull_meV_per_atom": 75, "magnetic_order": "none"}, "notes_on_the_results": {"notes": ["The plasma frequency is 5.35 eV in the ab plane and 3.60 along c, with a root mean square of 4.84. On their own k-mesh, these sums have 0.41 states per eV and atom at the Fermi level.", "The resistivity times λ is 11.3 × 10⁻¹⁶ Ω m² in the ab plane and 21.1 along c, with a harmonic mean of 13.3."]}, "run_times": {"this_property": ["r²SCAN single point with band energies (12 atoms, 243 k-points, bands at 60 k-points): 29 s on 4 vCPUs (Intel Xeon).", "r²SCAN single point with band energies, 10 runs (12 atoms, 243 k-points): from 6 s (bands at 119 k-points) to 21 s (bands at 320 k-points) on 16 vCPUs (AMD EPYC), summing to 2.6 min.", "BoltzTraP2, band interpolation and Boltzmann transport, 5 runs (12 atoms, 7 bands): from 6 s (60 irreducible k-points) to 32 s (2,234 irreducible k-points) on 4 vCPUs (AMD EPYC), summing to 60 s.", "Together these used 48 vCPU-minutes."]}}